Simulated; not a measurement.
{"formula": "BaS2O7", "space_group": "P-1", "property": "lattice thermal conductivity", "of": {"temperature_K": 300}, "method": {"name": "the phonons' Boltzmann equation by relaxation times, with three-phonon and isotope scattering, and wave-like tunnelling between branches, on forces from r²SCAN", "program": "The DFT code and phono3py 4.13, with our own scripts for the force constants", "known_error": "In our tests near 300 K, some in PBEsol, crystals that were too anharmonic for this method or had imaginary modes came out at 0.3 to 4 times the measured value."}, "notes": ["The crystal is taken as perfectly ordered, and any mixing of its elements on one kind of site, as in a solid solution, would usually lower the conductivity, and greatly if their masses differ widely.", "An element's sites are numbered in the order in which the structure lists them.", "Wavevectors q are in the reciprocal axes of the conventional cell.", "The remaining notes are on the crystal's structure and ground state.", "The gap in r²SCAN is typically 20 to 30% too narrow, by our tests."], "caution": "Some of these results are doubtful; see the notes after them.", "values": {"conductivity_W_per_m_K": null}, "structure": {"cell": {"a": 5.202, "b": 8.038, "c": 10.257, "alpha": 99.65, "beta": 103.44, "gamma": 108.95}, "sites": [["Ba", "1a", 0, 0, 0], ["Ba", "1h", 0.5, 0.5, 0.5], ["S", "2i", -0.007, 0.6942, 0.2783], ["S", "2i", 0.1703, 0.6917, 0.7803], ["O", "2i", 0.0018, 0.8039, 0.18], ["O", "2i", 0.195, 0.2939, 0.6408], ["O", "2i", -0.1075, 0.7036, 0.7744], ["O", "2i", 0.1736, 0.5161, 0.8345], ["O", "2i", 0.2658, 0.6976, 0.3536], ["O", "2i", 0.2116, 0.6646, 0.6448], ["O", "2i", 0.3993, 0.8399, 0.8903]], "relaxed_in": "r²SCAN", "starting_structure": "a guess, made by putting other elements into another crystal's structure, and relaxing or resizing it with learned potentials"}, "ground_state": {"method": "r²SCAN", "program": "dft", "energy_above_hull_meV_per_atom": 14, "magnetic_order": "none"}, "notes_on_the_results": {"notes": ["The conductivity isn't settled, since the fitted force constants give imaginary phonons, among them one of 17i cm⁻¹ at q = (1/2, 1/2, 0) (in the Brillouin zone of P-1), with 53% of its kinetic energy on Ba (31% on Ba2 and 22% on Ba1) and 39% on O, so the crystal may be unstable at 0 K in this method, though the error from the fit or the k-points can be as large in a soft mode.", "With the imaginary modes simply left out, phono3py gives 0.59 W/(m K) at 300 K, as a mean over directions, with principal values from 0.48 to 0.69. That is by relaxation times and tunnelling, and without four-phonon scattering. It may be far off, and counts as no value. In our test in DFT, five real crystals with modes of up to 110i cm⁻¹ came out at 0.3 to 1.9 times their measured conductivities.", "Its harmonic spectrum, by frozen waves, leaves it unsettled whether any mode is imaginary. The lowest came out at 10i cm⁻¹ at q = (1/2, 0, 1/2).", "The remaining notes are on the crystal's structure and ground state.", "The crystal's relaxation moved far from the starting structure."]}, "run_times": {"this_property": ["Drawing of randomly displaced supercells: 3 s on 4 vCPUs (AMD EPYC).", "r²SCAN single point, 140 runs: from 7 s (60 atoms, 4 k-points) to 25 s (100 atoms, 6 k-points) on 16 vCPUs (AMD EPYC), summing to 29 min.", "r²SCAN single point, 6 runs: from 18 s (60 atoms, 2 k-points) to 25 s (100 atoms, 1 k-point) on 4 vCPUs (AMD EPYC), summing to 2.2 min.", "r²SCAN DFPT permittivity and Born charges with their ground state (20 atoms, 30 k-points, further k-points of its own for the field's response): 22 s on 16 vCPUs (AMD EPYC).", "phono3py, harmonic phonons, after a fit of force constants to given forces (20 atoms, 315 q-points): 10 min on 16 vCPUs (AMD EPYC).", "phono3py, phonon Boltzmann transport by relaxation times with three-phonon scattering, after a fit of force constants to given forces (20 atoms, 315 q-points): 13 min on 16 vCPUs (AMD EPYC).", "Together these used 14 vCPU-hours."]}}